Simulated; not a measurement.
{"formula": "Th2N2Te", "space_group": "I4/mmm", "property": "electric field gradients and quadrupole couplings", "method": {"name": "r²SCAN", "program": "dft", "known_error": "In our tests on 74 crystals, 83 quadrupole couplings of various elements lay typically 10% from the measured ones, and within 25% four times in five, though small ones can be far off."}, "notes": ["The gradients are for atoms at rest. Vzz is the tensor's principal value of largest size. A coupling is the size of eQVzz/h, for the isotope's tabulated quadrupole moment Q (Stone, IAEA, INDC(NDS)-0833, 2021).", "Spin–orbit coupling is left out, which can move the gradients at and beside Th and Te. In our tests it moved some heavy elements' by next to nothing, and Bi's in Bi₂Se₃ by over half.", "We haven't compared a gradient at Th with measurement, so the known error doesn't cover it.", "The remaining notes are on the crystal's structure and ground state.", "The gap in r²SCAN is typically 20 to 30% too narrow, by our tests.", "With spin–orbit coupling a gap in r²SCAN is usually too narrow, so it needn't be nearer the real one than the gap without."], "structure": {"cell": {"a": 4.103, "c": 13.177}, "sites": [["Th", "4e", 0, 0, 0.3364], ["N", "4d", 0, 0.5, 0.25], ["Te", "2a", 0, 0, 0]], "relaxed_in": "r²SCAN", "starting_structure": "a measured one from the Crystallography Open Database"}, "values": {"sites": {"Th": {"Vzz_1e21_V_per_m2": 34.8, "asymmetry": 0.0, "isotope": "229Th", "quadrupole_coupling_size_MHz": 2619, "highest_NQR_line_MHz": 786}, "N": {"Vzz_1e21_V_per_m2": 0.7, "asymmetry": 0.0, "Vzz_axis": "along c", "isotope": "14N", "quadrupole_coupling_size_MHz": 0.347, "highest_NQR_line_MHz": 0.26}, "Te": {"Vzz_1e21_V_per_m2": -1.63, "asymmetry": 0.0}}}, "ground_state": {"method": "r²SCAN", "program": "dft", "energy_above_hull_meV_per_atom": 0, "magnetic_order": "none"}, "notes_on_the_results": {"notes": ["By Löwdin's projections, N's p orbital along the axis of Vzz holds 1.37 electrons, and the two across it 1.35 each on average. These counts move charge from anions to cations, so they compare only between sites with like neighbours, and to about 0.03 electron. In our tests an imbalance of under 0.2 electron followed the gradient poorly."]}, "run_times": {"this_property": ["r²SCAN single point with electric field gradients (5 atoms, 400 k-points): 7 s on 4 vCPUs (AMD EPYC).", "r²SCAN single point (5 atoms, 400 k-points): 7 s on 4 vCPUs (AMD EPYC).", "Together these used 56 vCPU-seconds."]}}